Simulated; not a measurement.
{"formula": "Rb2TmYSe4", "space_group": "P2/m", "property": "band gap", "method": {"name": "HSE06, without phonons or spin–orbit coupling", "program": "our DFT code", "known_error": "In our tests on six semiconductors with 4f electrons in the core, HSE06's gap was narrower than the measured one, mostly an edge of absorption, by 0.35 eV on average and by up to 0.6."}, "notes": ["Real 4f levels can lie within the gap, and absorb light below it.", "Coordinates of k are in the reciprocal axes of the conventional cell.", "The remaining notes are on the crystal's structure and ground state.", "Tm is calculated as trivalent, with its 4f electrons held in the core, so their moment and levels are left out. Its PAW file is pslibrary's, regenerated with an added f projector that was set by agreement with VASP.", "Tm's empty 4f level may really lie below the conduction band, and narrow the gap."], "structure": {"cell": {"a": 7.218, "b": 4.167, "c": 8.249, "beta": 106.95}, "sites": [["Rb", "1a", 0, 0, 0], ["Rb", "1e", 0.5, 0.5, 0], ["Tm", "1f", 0, 0.5, 0.5], ["Y", "1g", 0.5, 0, 0.5], ["Se", "2m", 0.2284, 0, 0.6955], ["Se", "2n", 0.2641, 0.5, 0.303]], "relaxed_in": "r²SCAN+rVV10", "starting_structure": "a calculated one from the Alexandria database"}, "values": {"band_gap_eV": 2.75, "gap_type": "direct", "valence_top_at": "Γ", "conduction_bottom_at": "Γ", "least_direct_gap_eV": 2.75}, "ground_state": {"method": "r²SCAN+rVV10", "program": "our DFT code", "energy_above_hull_meV_per_atom": 1, "band_gap_eV": 2.27, "magnetic_order_without_4f_moments": "none"}, "notes_on_the_results": {"notes": ["The conduction bands are as low at the zone-boundary point k = (0.5, 0.5, −0.5), to within 0.01 eV."]}, "run_times": {"this_property": ["Our DFT code, HSE06 single point with band energies (8 atoms, 48 k-points, bands at 5 k-points): 2.0 min on 16 vCPUs (Intel Xeon)."]}}